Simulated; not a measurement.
{"formula": "BaCa4Cu2N4", "space_group": "P4/ncc", "property": "elastic stiffness", "method": {"name": "r²SCAN, from the stresses under strains of about 1% with the atoms relaxed, at 0 K", "program": "dft", "known_error": "In our tests of r²SCAN on semiconductors and insulators without moments, the bulk modulus was typically 6% from the measured one (167 crystals), and the shear modulus 4%, mostly too high (57). The strained cells have tetrahedra with Blöchl's correction."}, "notes": ["The constants are the independent ones, in Voigt's notation, with x along a and y in the plane of a and b.", "The first three moduli are a polycrystal's, as Hill's means of Reuss's and Voigt's bounds, and they give the sound speeds and the Debye temperature. The hydrostatic bulk modulus is a single crystal's, in the limit of zero pressure. The minimum conductivity is Cahill's estimate of what vibrations alone would carry in the same solid fully disordered, at high temperature, and isn't the crystal's.", "An elastically stable crystal can still have unstable vibrations."], "caution": "The crystal's structure or ground state is in some doubt; see the notes after the results.", "structure": {"origin_choice": 2, "cell": {"a": 8.228, "c": 12.42}, "sites": [["Ba", "4c", 0.25, 0.25, 0.1555], ["Ca", "16g", 0.0839, 0.6306, 0.0877], ["Cu", "8f", 0.097, 0.903, 0.25], ["N", "16g", 0.0693, 0.6245, 0.8963]], "relaxed_in": "r²SCAN", "starting_structure": "a measured one from the Crystallography Open Database"}, "values": {"bulk_modulus_GPa": 70.2, "shear_modulus_GPa": 33.1, "young_modulus_GPa": 85.8, "poisson_ratio": 0.3, "elastically_stable": true, "elastic_constants_GPa": {"C11": 108, "C12": 48.2, "C13": 41.6, "C33": 161, "C44": 25.7, "C66": 38.8}, "density_g_per_cm3": 3.8, "hydrostatic_bulk_modulus_GPa": 69.4, "bulk_modulus_bounds_GPa": [69.4, 71.1], "shear_modulus_bounds_GPa": [31.8, 34.4], "universal_anisotropy_index": 0.43, "bulk_over_shear_modulus": 2.12, "young_moduli_along_x_y_z_GPa": [82.5, 82.5, 139], "linear_compressibilities_along_x_y_z_per_TPa": [5.52, 5.52, 3.35], "longitudinal_sound_speed_km_per_s": 5.49, "transverse_sound_speed_km_per_s": 2.95, "mean_sound_speed_km_per_s": 3.3, "debye_temperature_K": 367, "minimum_lattice_thermal_conductivity_W_per_m_K": 0.89}, "ground_state": {"method": "r²SCAN", "program": "dft", "energy_above_hull_meV_per_atom": 0, "magnetic_order": "none"}, "notes_on_the_results": {"notes": ["The remaining notes are on the crystal's structure and ground state.", "In r²SCAN, a gap as narrow as this crystal's is often half the real one, or less."]}, "run_times": {"this_property": ["r²SCAN relaxation in a fixed cell for the elastic constants, 4 runs (44 atoms, 486 k-points): from 1.8 min (4 steps) to 4.7 min (5 steps) on 16 vCPUs (AMD EPYC), summing to 12 min."]}}